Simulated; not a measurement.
{"formula": "Sc5P2", "space_group": "P-1", "property": "Bader charges", "method": {"name": "r²SCAN, with Bader's analysis of the density", "program": "our DFT code", "known_error": "In our tests on over 100 crystals, our DFT code's and VASP's mean charges of an element differed by 0.01 e in the median, and by about 0.3 e at most, in perchlorates, where our DFT code's match a calculation with all the electrons."}, "notes": ["Sites are numbered by element in the order of the structure's list, and are given only where an element's atoms differ by 0.05 e or more.", "A Bader charge is not an oxidation state: in a salt it's usually smaller, and in an alloy it also counts how the atoms share the space.", "Our own script averages the atoms' charges, and gives any maximum of the density on a bond between two like atoms of a non-metal or metalloid to those atoms.", "Electrons between the atoms, as in an electride, count as an atom's unless the density has a maximum there."], "caution": "The crystal's structure or ground state is in some doubt; see the notes after the results.", "structure": {"cell": {"a": 5.873, "b": 6.8, "c": 7.624, "alpha": 83.08, "beta": 70.83, "gamma": 89.85}, "sites": [["Sc", "2i", 0.0054, 0.4414, 0.2986], ["Sc", "2i", 0.1803, 0.1761, 0.9509], ["Sc", "2i", 0.1822, 0.9005, 0.3255], ["Sc", "2i", 0.3714, 0.6994, 0.9434], ["Sc", "2i", 0.3922, 0.2503, 0.4933], ["P", "2i", 0.1999, 0.9099, 0.6984], ["P", "2i", 0.4533, 0.586, 0.2658]], "relaxed_in": "r²SCAN", "starting_structure": "a calculated one from the Alexandria database"}, "values": {"mean_charges_e": {"Sc": 0.94, "P": -2.36}, "charges_of_unlike_sites_e": {"Sc1": 0.99, "Sc2": 0.81, "Sc3": 1.16, "Sc4": 0.8, "Sc5": 0.95, "P1": -2.32, "P2": -2.39}, "mean_basin_volumes_Å3": {"Sc": 16.7, "P": 29.5}}, "ground_state": {"method": "r²SCAN", "program": "our DFT code", "energy_above_hull_meV_per_atom": 25, "magnetic_order": "antiferromagnetic"}, "notes_on_the_results": {"notes": ["The remaining notes are on the crystal's structure and ground state.", "The crystal's relaxation began in space group C2/c with 14 atoms in the primitive cell, and didn't keep that symmetry.", "DFT often gives a metal weak moments that the real one lacks, so this one's may not be real."]}, "run_times": {"this_property": ["Our DFT code, r²SCAN single point with Bader charges (28 atoms, 192 k-points, spin-polarised): 4.7 min on 16 vCPUs (AMD EPYC)."]}}